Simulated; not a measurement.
{"formula": "Ag4Au3Zn4", "space_group": "Imm2", "property": "Bader charges", "method": {"name": "r²SCAN, with Bader's analysis of the density", "program": "our DFT code", "known_error": "In our tests on over 100 crystals, our DFT code's and VASP's mean charges of an element differed by 0.01 e in the median, and by about 0.3 e at most, in perchlorates, where our DFT code's match a calculation with all the electrons."}, "notes": ["Sites are numbered by element in the order of the structure's list, and are given only where an element's atoms differ by 0.05 e or more.", "A Bader charge is not an oxidation state: in a salt it's usually smaller, and in an alloy it also counts how the atoms share the space.", "Our own script averages the atoms' charges, and gives any maximum of the density on a bond between two like atoms of a non-metal or metalloid to those atoms.", "Electrons between the atoms, as in an electride, count as an atom's unless the density has a maximum there.", "The values leave out spin–orbit coupling."], "values": {"mean_charges_e": {"Ag": 0.0, "Au": -0.52, "Zn": 0.39}, "charges_of_unlike_sites_e": {"Ag1": 0.08, "Ag2": 0.05, "Ag3": -0.06, "Ag4": -0.06, "Au1": -0.52, "Au2": -0.47, "Au3": -0.58, "Zn1": 0.37, "Zn2": 0.46, "Zn3": 0.37, "Zn4": 0.36}, "mean_basin_volumes_Å3": {"Ag": 16.9, "Au": 19.8, "Zn": 13.1}}, "structure": {"cell": {"a": 2.92, "b": 4.377, "c": 28.105}, "sites": [["Ag", "2a", 0, 0, 0], ["Ag", "2a", 0, 0, 0.1826], ["Ag", "2b", 0, 0.5, 0.309], ["Ag", "2b", 0, 0.5, 0.8627], ["Au", "2a", 0, 0, 0.4523], ["Au", "2a", 0, 0, 0.7174], ["Au", "2b", 0, 0.5, 0.5937], ["Zn", "2a", 0, 0, 0.5426], ["Zn", "2b", 0, 0.5, 0.1269], ["Zn", "2b", 0, 0.5, 0.4033], ["Zn", "2b", 0, 0.5, 0.7696]], "relaxed_in": "r²SCAN", "starting_structure": "a calculated one from the Alexandria database"}, "ground_state": {"method": "r²SCAN", "program": "our DFT code", "energy_above_hull_meV_per_atom": 41, "magnetic_order": "none"}, "run_times": {"this_property": ["Our DFT code, r²SCAN single point with Bader charges (11 atoms, 480 k-points): 2.6 min on 4 vCPUs (Intel Xeon)."]}}